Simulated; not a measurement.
{"material": "amorphous SiO₂/largely crystalline HfO₂ with an oxide layer of Mo, at 10.9×10¹⁴ cations/cm²", "family": "thinner and thicker dipole layers between amorphous silica and largely crystalline hafnia", "design": {"dopant": "Mo", "codopant": null, "share": 50, "cations": 12}, "added_cations_1e14_per_cm2": {"Mo": 10.88}, "method": "Learned potentials made this structure. NEP89 quenched the two films, and PET-MAD relaxed them, and then, with every mass set to 25 u, melted the middle of the stack at 5000 K, held it at 3200 K for 4.5 ps, cooled it to 1400 K in 9 ps and then to 100 K, and relaxed it. r²SCAN at 500 eV (PAW, Γ point, dipole correction) then relaxed it for up to 12 steps, towards 0.12 eV/Å. Atoms tagged 0 stayed where the potentials put them, and those tagged 2 moved as one body. The undoped stacks' and crystalline oxides' values were calculated beforehand in the DFT code, with the same PAW files. A threshold shift is the vacuum step of a blank, which is the same stack with a layer of HfO₂, less this stack's. The blank's layer has as many cations as this one. What HSE06 adds to the blank is taken from a blank with eight. No cell was tested for whether bonds still join the silica to the hafnia.", "check_against_measurements": "At this dose the method failed its check. With La, Al and Y, mean shifts from the blank were 0.37 V off, where predicting no shift gives 0.29, though the three came out in the measured order. From the stack with no layer, which wasn't the check's zero, they were 0.20 V off. The measured values were interpolated or scaled from other doses, and the other elements and quantities are unchecked at this one. No measured shift was compared for Mo.", "limits": "There is no silicon channel, gate metal or fixed charge, and the layer was put at the interface by hand. The potentials have no explicit long-range electrostatics. PET-MAD's energies favour large dipoles more than r²SCAN's do, so it probably exaggerates differences between layers. The slab's free faces can set its gap. The melt's height is fixed by an assumed volume for each oxide, which the added thickness mostly repeats.", "note": "This is one small glass. Its step scatters from glass to glass by 0.6 to 1.2 V, depending on the layer, so only the mean of many is a prediction. A state's shares are as the DFT code divides it among the atoms, and another division would give other shares.", "zero_of_the_shifts": "The blank only adds HfO₂ to HfO₂, which should shift nothing, yet its vacuum step lies 0.41 ± 0.05 V from that of the stack with no layer, for an unknown cause. So the zero of these shifts is unsure by about that much, and those from the blank were mostly more negative than the measured ones.", "threshold_shift_of_all_cells_V": {"mean": -0.455, "standard_error": 0.092, "cells": 126, "mean_from_the_stack_with_no_layer": -0.041}, "r2SCAN": {"vacuum_step_hafnia_less_silica_eV": -1.361, "slab_gap_eV": 1.756, "highest_filled_state_shares": {"Si": 0.0, "O": 0.94, "Hf": 0.05, "Mo": 0.0}, "lowest_empty_state_shares": {"Si": 0.0, "O": 0.36, "Hf": 0.02, "Mo": 0.61}, "threshold_shift_V": -0.363, "largest_force_left_eV_per_angstrom": 0.149, "dopants": {"Mo": {"effective_coordination_number": 4.0, "oxygen_bond_angstrom": 1.796, "share_of_its_oxygens_on_Si": 0.05, "share_of_its_oxygens_on_Hf": 0.4}}, "Si_O_Si_bridges": 47, "oxygens_on_one_Si": 2, "O_O_bonds": 0}, "structure_from_the_learned_potentials": {"cell_angstrom": [10.5, 10.5, 33.0], "elements": "Si Si O O Si O O Si O Si Si Si O O O O Si Si O O O O Si O O O O O Si O Si O O O O O Si O Si O Si O O O O O O O O O Si O Si Si Si Si O Si O O O O O Si Si O O O O O O Si O O O O O O Hf O O O O O Hf O O Hf O Hf O O Hf O O O Hf Hf O Hf Hf O O Hf O O O O Hf Hf O Hf Hf Hf O O O O Hf O O O O O O O Hf O Hf Hf O O Hf O O O O Hf Hf Hf O Hf O O O O O O O O Mo O O O O Mo O Mo O Mo O O O O O O O O O Mo Mo O O O Mo Mo Mo O O Mo Mo O O Mo O O O O O O O O", "tags": "100111101110010111010010101001011010100111000111111010001110000100111010112212212112222221111121121222211212222121211112221111112122212121211122111111111111111111111111111111111111111111111111", "positions_angstrom": [[7.175, 4.219, 12.177], [10.06, 7.42, 6.251], [2.42, 7.739, 7.39], [3.684, 8.153, 9.717], [0.043, 0.056, 13.277], [0.603, 3.494, 9.349], [6.111, 5.846, 9.842], [6.4, 3.985, 6.798], [5.529, 10.349, 10.487], [2.329, 1.436, 11.884], [8.583, 1.762, 11.995], [7.18, 6.887, 5.945], [9.618, 8.591, 7.303], [3.89, 1.152, 12.192], [2.889, 2.609, 8.314], [0.647, 9.193, 9.537], [0.553, 3.469, 10.959], [7.408, 4.902, 9.46], [6.654, 5.325, 5.855], [0.157, 4.95, 11.461], [2.307, 5.9, 5.594], [6.117, 7.909, 5.214], [4.952, 5.282, 10.875], [0.992, 3.598, 6.788], [4.118, 4.239, 9.963], [8.722, 7.001, 5.385], [9.826, 7.408, 11.114], [6.251, 1.048, 8.362], [8.091, 9.01, 7.668], [5.594, 4.563, 12.172], [3.432, 8.661, 8.24], [1.981, 0.618, 10.537], [0.981, 2.336, 18.27], [0.709, 1.144, 8.235], [7.364, 3.728, 10.568], [4.889, 4.062, 7.367], [9.371, 5.888, 11.121], [2.571, 5.163, 8.068], [4.986, 8.916, 5.839], [1.847, 7.903, 11.56], [1.49, 0.026, 9.122], [1.422, 0.889, 13.118], [0.806, 8.001, 5.347], [0.138, 6.085, 7.012], [6.625, 2.439, 6.216], [6.145, 0.102, 13.011], [7.817, 1.016, 10.777], [10.411, 9.633, 11.996], [9.929, 2.394, 11.377], [8.808, 5.683, 9.615], [3.426, 7.872, 11.274], [2.778, 10.134, 8.232], [0.459, 8.517, 11.01], [1.266, 2.675, 8.123], [3.678, 4.028, 8.434], [6.469, 0.862, 6.737], [4.019, 6.414, 11.531], [4.911, 10.407, 11.97], [7.69, 2.826, 12.821], [7.447, 4.266, 7.997], [7.717, 10.283, 6.681], [4.834, 8.659, 7.446], [3.55, 8.438, 5.153], [6.866, 0.283, 9.691], [1.484, 5.181, 6.842], [7.299, 7.582, 7.431], [1.974, 2.987, 11.584], [7.761, 9.523, 9.162], [9.118, 0.84, 13.25], [5.354, 0.035, 5.812], [4.144, 8.996, 12.199], [2.321, 7.546, 5.775], [10.293, 7.819, 23.991], [6.986, 7.838, 20.485], [3.612, 4.368, 27.796], [6.057, 7.862, 27.844], [7.831, 2.624, 22.213], [6.377, 6.11, 26.032], [7.494, 0.862, 26.312], [1.197, 9.987, 18.492], [3.656, 6.107, 25.836], [9.15, 2.956, 18.883], [0.135, 9.654, 22.308], [8.91, 9.61, 25.835], [7.494, 4.361, 26.318], [8.864, 7.862, 27.793], [3.61, 0.863, 27.787], [2.245, 7.859, 26.314], [6.052, 0.858, 27.837], [8.696, 6.553, 20.437], [4.998, 0.914, 23.952], [7.821, 0.812, 24.145], [1.21, 7.946, 22.449], [10.446, 1.223, 23.507], [8.858, 0.864, 27.788], [4.975, 7.798, 24.045], [3.849, 6.012, 23.735], [10.158, 6.11, 27.421], [7.745, 7.968, 24.128], [2.245, 4.361, 26.318], [4.91, 9.608, 27.415], [6.376, 2.612, 26.03], [1.13, 9.611, 26.034], [6.467, 0.902, 22.489], [3.886, 5.941, 19.684], [6.056, 4.357, 27.847], [2.48, 7.889, 24.097], [8.904, 2.615, 25.836], [4.907, 6.109, 27.423], [2.242, 0.862, 26.316], [3.655, 2.618, 25.837], [9.287, 6.066, 23.704], [7.497, 7.86, 26.317], [3.851, 2.705, 23.726], [1.126, 6.11, 26.027], [2.562, 9.789, 22.212], [2.053, 0.511, 16.114], [6.419, 0.367, 20.364], [9.092, 2.773, 23.751], [8.862, 4.368, 27.793], [3.658, 9.608, 25.831], [1.125, 2.611, 26.026], [2.451, 0.756, 24.203], [7.825, 6.093, 22.298], [4.321, 1.78, 17.612], [2.622, 4.342, 24.241], [0.317, 4.359, 18.278], [1.327, 4.555, 20.031], [10.157, 9.609, 27.423], [6.468, 4.342, 22.472], [0.807, 7.858, 27.843], [0.801, 0.862, 27.845], [4.907, 2.61, 27.422], [5.082, 4.334, 23.98], [0.805, 4.358, 27.844], [10.228, 4.345, 23.548], [3.614, 7.861, 27.786], [3.956, 9.59, 23.769], [10.156, 2.611, 27.42], [6.399, 7.826, 22.56], [1.485, 6.311, 18.274], [9.115, 9.579, 23.684], [6.381, 9.609, 26.024], [8.904, 6.112, 25.835], [0.133, 9.698, 14.658], [6.386, 2.453, 18.959], [5.31, 6.083, 22.221], [0.915, 3.412, 14.078], [7.673, 6.806, 15.981], [2.506, 6.112, 22.153], [0.399, 9.543, 16.477], [3.972, 6.355, 16.739], [7.124, 1.568, 15.518], [9.065, 0.438, 19.641], [9.297, 8.355, 19.71], [1.445, 0.792, 22.482], [10.22, 6.603, 21.771], [7.848, 9.458, 19.78], [9.706, 4.29, 16.396], [0.55, 4.754, 15.008], [7.204, 4.395, 17.211], [7.238, 9.484, 18.215], [4.483, 9.77, 18.632], [0.862, 1.086, 20.692], [5.367, 9.57, 22.31], [1.722, 6.211, 14.848], [7.709, 9.399, 15.212], [10.016, 8.174, 16.869], [5.296, 2.653, 22.141], [0.24, 0.871, 18.965], [6.609, 0.108, 14.832], [7.146, 4.752, 20.286], [9.543, 5.536, 14.362], [2.327, 2.33, 22.294], [2.32, 6.092, 20.28], [4.926, 0.79, 19.216], [2.326, 6.602, 16.648], [1.612, 4.573, 16.633], [3.717, 1.214, 20.303], [7.554, 3.726, 18.843], [3.683, 1.121, 16.044], [7.896, 9.677, 22.093], [6.993, 4.725, 14.327], [8.022, 5.217, 15.607], [9.911, 0.4, 17.116], [7.716, 4.371, 24.183], [9.234, 5.471, 18.886], [2.082, 8.39, 16.469], [8.161, 5.541, 12.155], [1.771, 7.801, 20.408], [4.882, 10.274, 15.548], [3.744, 2.369, 14.928]]}, "structure_after_r2SCAN": {"cell_angstrom": [10.5, 10.5, 33.0], "elements": "Si Si O O Si O O Si O Si Si Si O O O O Si Si O O O O Si O O O O O Si O Si O O O O O Si O Si O Si O O O O O O O O O Si O Si Si Si Si O Si O O O O O Si Si O O O O O O Si O O O O O O Hf O O O O O Hf O O Hf O Hf O O Hf O O O Hf Hf O Hf Hf O O Hf O O O O Hf Hf O Hf Hf Hf O O O O Hf O O O O O O O Hf O Hf Hf O O Hf O O O O Hf Hf Hf O Hf O O O O O O O O Mo O O O O Mo O Mo O Mo O O O O O O O O O Mo Mo O O O Mo Mo Mo O O Mo Mo O O Mo O O O O O O O O", "tags": "100111101110010111010010101001011010100111000111111010001110000100111010112212212112222221111121121222211212222121211112221111112122212121211122111111111111111111111111111111111111111111111111", "positions_angstrom": [[7.275, 4.155, 12.041], [10.06, 7.42, 6.251], [2.42, 7.739, 7.39], [3.739, 8.122, 9.694], [0.164, 0.139, 13.448], [0.629, 3.512, 9.349], [6.159, 5.843, 9.853], [6.4, 3.985, 6.798], [5.552, 10.4, 10.546], [2.346, 1.564, 11.919], [8.654, 1.757, 11.966], [7.18, 6.887, 5.945], [9.618, 8.591, 7.303], [3.898, 1.221, 12.229], [2.889, 2.609, 8.314], [0.636, 9.311, 9.753], [0.585, 3.563, 10.958], [7.464, 4.958, 9.421], [6.654, 5.325, 5.855], [0.203, 5.064, 11.393], [2.307, 5.9, 5.594], [6.117, 7.909, 5.214], [5.012, 5.273, 10.884], [0.992, 3.598, 6.788], [4.142, 4.265, 9.962], [8.722, 7.001, 5.385], [9.757, 7.523, 11.253], [6.251, 1.048, 8.362], [8.091, 9.01, 7.668], [5.708, 4.512, 12.143], [3.432, 8.661, 8.24], [2.009, 0.76, 10.552], [0.909, 2.681, 18.729], [0.709, 1.144, 8.235], [7.489, 3.725, 10.471], [4.889, 4.062, 7.367], [9.386, 5.973, 11.15], [2.571, 5.163, 8.068], [4.986, 8.916, 5.839], [1.869, 7.629, 11.414], [1.513, 0.072, 9.177], [1.427, 1.117, 13.186], [0.806, 8.001, 5.347], [0.138, 6.085, 7.012], [6.625, 2.439, 6.216], [6.019, 0.003, 13.128], [7.866, 1.042, 10.742], [10.884, 9.418, 12.46], [9.964, 2.492, 11.396], [8.815, 5.801, 9.637], [3.448, 7.825, 11.241], [2.778, 10.134, 8.232], [0.532, 8.494, 11.174], [1.266, 2.675, 8.123], [3.678, 4.028, 8.434], [6.469, 0.862, 6.737], [4.175, 6.444, 11.585], [4.856, 10.428, 11.998], [7.73, 2.814, 12.8], [7.447, 4.266, 7.997], [7.717, 10.283, 6.681], [4.834, 8.659, 7.446], [3.55, 8.438, 5.153], [6.871, 0.294, 9.698], [1.484, 5.181, 6.842], [7.299, 7.582, 7.431], [2.002, 3.119, 11.623], [7.74, 9.518, 9.163], [9.196, 0.736, 13.106], [5.354, 0.035, 5.812], [3.993, 9.058, 12.145], [2.321, 7.546, 5.775], [10.08, 8.084, 24.468], [6.788, 8.114, 20.986], [3.396, 4.63, 28.288], [5.842, 8.124, 28.336], [7.621, 2.881, 22.704], [6.161, 6.372, 26.524], [7.278, 1.125, 26.804], [0.917, 10.353, 18.927], [3.44, 6.369, 26.328], [9.098, 3.171, 19.332], [-0.058, 9.932, 22.814], [8.695, 9.872, 26.327], [7.279, 4.624, 26.81], [8.649, 8.125, 28.285], [3.395, 1.125, 28.279], [2.03, 8.122, 26.806], [5.837, 1.12, 28.329], [8.481, 6.804, 20.92], [4.775, 1.171, 24.44], [7.605, 1.072, 24.636], [0.985, 8.204, 22.927], [10.24, 1.512, 23.982], [8.643, 1.127, 28.28], [4.762, 8.047, 24.539], [3.628, 6.271, 24.218], [9.943, 6.372, 27.913], [7.531, 8.24, 24.606], [2.03, 4.624, 26.81], [4.695, 9.87, 27.908], [6.16, 2.875, 26.522], [0.915, 9.873, 26.526], [6.245, 1.158, 22.977], [3.662, 6.304, 20.1], [5.84, 4.62, 28.34], [2.264, 8.162, 24.576], [8.689, 2.878, 26.328], [4.692, 6.371, 27.916], [2.027, 1.124, 26.808], [3.44, 2.88, 26.329], [9.061, 6.327, 24.196], [7.281, 8.122, 26.809], [3.637, 2.971, 24.207], [0.911, 6.372, 26.519], [2.365, 10.079, 22.671], [2.011, 0.862, 16.616], [6.164, 0.585, 20.856], [8.873, 3.04, 24.244], [8.647, 4.63, 28.286], [3.443, 9.87, 26.323], [0.91, 2.873, 26.518], [2.214, 1.005, 24.691], [7.603, 6.353, 22.788], [4.365, 2.133, 17.938], [2.407, 4.604, 24.712], [0.161, 4.653, 18.674], [1.151, 4.857, 20.446], [9.942, 9.872, 27.915], [6.253, 4.594, 22.961], [0.592, 8.12, 28.336], [0.586, 1.124, 28.337], [4.692, 2.873, 27.914], [4.869, 4.595, 24.467], [0.59, 4.62, 28.336], [10.002, 4.612, 24.032], [3.399, 8.123, 28.278], [3.741, 9.84, 24.259], [9.941, 2.873, 27.912], [6.18, 8.068, 23.045], [1.267, 6.624, 18.698], [8.895, 9.852, 24.17], [6.166, 9.871, 26.516], [8.689, 6.375, 26.327], [0.148, 10.166, 15.004], [6.363, 2.635, 19.458], [5.087, 6.333, 22.705], [0.484, 4.007, 14.299], [7.01, 7.034, 16.484], [2.314, 6.415, 22.604], [0.24, 10.023, 16.854], [3.678, 6.676, 17.073], [7.123, 1.645, 15.394], [8.856, 0.694, 20.064], [9.076, 8.579, 20.164], [1.243, 1.055, 22.974], [9.992, 6.862, 22.255], [7.663, 9.734, 20.265], [9.426, 4.671, 16.827], [0.148, 5.241, 15.387], [7.006, 4.665, 17.803], [7.018, 9.758, 18.713], [4.267, 10.136, 18.955], [0.613, 1.4, 21.167], [5.161, 9.817, 22.822], [1.31, 6.696, 15.257], [7.541, 9.479, 15.396], [9.747, 8.707, 17.161], [5.08, 2.909, 22.63], [0.041, 1.272, 19.438], [6.447, 0.169, 14.95], [6.98, 4.961, 20.805], [9.088, 6.04, 14.86], [2.16, 2.566, 22.751], [2.106, 6.396, 20.732], [4.785, 1.108, 19.602], [2.039, 6.967, 17.051], [1.325, 4.955, 16.943], [3.529, 1.616, 20.591], [7.471, 3.964, 19.367], [3.651, 1.418, 16.427], [7.713, 9.981, 22.561], [6.615, 4.774, 15.011], [7.644, 5.528, 16.111], [9.781, 0.894, 17.462], [7.498, 4.635, 24.672], [9.034, 5.67, 19.398], [1.855, 8.76, 16.964], [8.239, 5.47, 12.211], [1.492, 8.084, 20.872], [4.779, 10.537, 15.852], [3.641, 2.615, 15.253]]}, "run_times": ["melt and quench of 2 cells with the learned potential PET-MAD, 64 runs (192 atoms): 2,609 to 7,186 s each on 4 vCPUs (AMD EPYC, Intel Xeon).", "r²SCAN relaxation, 127 runs (192 atoms): 134 to 1,825 s each on 16 vCPUs (AMD EPYC, Intel Xeon).", "HSE06 single point, 4 runs (192 atoms): 673 to 874 s each on 16 vCPUs (AMD EPYC)."]}